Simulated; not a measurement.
{"formula": "Ca3Ir4Ga7", "space_group": "C2/m", "property": "Mössbauer parameters", "of": {"nucleus": "193Ir"}, "method": {"name": "r²SCAN", "program": "dft", "known_error": "These runs use's own PAW data, which differ from the ground state's."}, "notes": ["Spin–orbit coupling is left out, which can move the gradients at and beside Ir. In our tests it moved some heavy elements' by next to nothing, and Bi's in Bi₂Se₃ by over half."], "values": {"sites": {"Ir1": {"isomer_shift_mm_per_s": 0.71, "quadrupole_splitting_mm_per_s": 3.41, "Vzz_1e21_V_per_m2": 21.2, "asymmetry": 0.51, "Vzz_axis": "at 79° to its shortest bond (to Ga)"}, "Ir2": {"isomer_shift_mm_per_s": 1.03, "quadrupole_splitting_mm_per_s": -2.58, "Vzz_1e21_V_per_m2": -16.6, "asymmetry": 0.16, "Vzz_axis": "at 23° to its shortest bond (to Ga)"}}, "mean_isomer_shift_mm_per_s": 0.87}, "structure": {"cell": {"a": 15.709, "b": 4.26, "c": 9.281, "beta": 124.55}, "sites": [["Ca", "2a", 0, 0, 0], ["Ca", "4i", 0.3068, 0, 0.2985], ["Ir", "4i", 0.1133, 0, 0.8258], ["Ir", "4i", 0.3402, 0, 0.7154], ["Ga", "2c", 0, 0, 0.5], ["Ga", "4i", 0.1633, 0, 0.4252], ["Ga", "4i", 0.3139, 0, 0.9659], ["Ga", "4i", 0.4984, 0, 0.2738]], "relaxed_in": "r²SCAN", "starting_structure": "a calculated one from the Alexandria database"}, "ground_state": {"method": "r²SCAN", "program": "dft", "energy_above_hull_meV_per_atom": 81, "magnetic_order": "none"}, "notes_on_the_results": {"notes": ["The parameters are for atoms at rest. Velocities are for the γ ray of 73 keV. The splitting has the sign of eQVzz, for the ground level's tabulated quadrupole moment Q of +751 mb (Stone, IAEA, INDC(NDS)-0833, 2021). A site's number counts its element's sites in the structure's order.", "By Löwdin's projections in the DFT code, Ir1's d orbitals hold 8.19 electrons, and dxy + dx²−y² − (dxz + dyz)/2 − dz² is −0.19, with z along the axis of Vzz; Ir2's d orbitals hold 8.20 electrons, and dxy + dx²−y² − (dxz + dyz)/2 − dz² is +0.07, with z along the axis of Vzz. These counts move charge from anions to cations, so they compare only between sites with like neighbours, and to about 0.03 electron. A positive imbalance makes Vzz more positive, but uneven p orbitals, which aren't counted, often outweigh it.", "The isomer shift is against Ir metal, from the density at the nucleus by a straight line that is fitted to the measured shifts of 7 sites. So few sites make the known error itself unsure, and five of them are complex ions, which we calculated in salts of our own choice."]}, "run_times": {"this_property": ["r²SCAN single point with electric field gradients (14 atoms, 768 k-points): 46 s on 16 vCPUs (Intel Xeon).", "r²SCAN single point with electric field gradients on a coarser k-mesh as a check (14 atoms, 400 k-points): 78 s on 4 vCPUs (Intel Xeon).", "r²SCAN single point (14 atoms, 400 k-points): 38 s on 16 vCPUs (Intel Xeon).", "Together these used 28 vCPU-minutes."]}}